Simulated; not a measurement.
{"material": "amorphous Hf₆₈Zr₁₇Al₁₀Si₅ oxynitride with 50% N", "nominal_atomic_percent": {"Al": 3.91, "Hf": 26.56, "N": 30.47, "O": 30.47, "Si": 1.95, "Zr": 6.64}, "how_its_cells_were_made": "The learned potential PET-MAD-S 1.6 cooled 6 melts of about 103 atoms (starting temperature 4200 to 4500 K) at 92 to 99 K/ps, with its pressure corrected to DFT's, to 45% of their starting temperature, and then to 300 K in a few ps. VASP, in r²SCAN+rVV10 without spin, then relaxed each glass's atoms and volume at 0 K. Springs kept the hot anions from pairing. So fast a quench leaves more disorder than a real glass has, and the composition may really crystallise or unmix.", "cell": "Number 5 of 6. One cell's values scatter about the glass's.", "atoms_in_the_cell": {"Al": 4, "Hf": 28, "N": 32, "O": 32, "Si": 2, "Zr": 7}, "structure": {"method": "A learned potential's quench, last relaxed in r²SCAN+rVV10 by our DFT code.", "cubic_cell_side_angstrom": 11.009, "positions_angstrom": {"Al": [[9.54, 4.68, 2.51], [10.62, 7.57, 7.24], [3.75, 4.25, 3.3], [2.29, 2.46, 9.96]], "Hf": [[10.35, 10.36, 9.09], [10.14, 2.22, 10.33], [3.87, 5.05, 10.57], [0.59, 10.22, 4.74], [4.37, 8.44, 8.2], [9.7, 10.14, 2.02], [3.5, 1.27, 4.38], [8.12, 1.65, 7.82], [0.74, 1.57, 7.13], [5.5, 6.47, 5.27], [9.33, 7.79, 10.4], [1.79, 7.27, 9.92], [7.78, 8.9, 7.49], [7.91, 1.57, 1.55], [6.16, 4.01, 1.88], [5.87, 3.14, 9.45], [6.58, 10.64, 10.08], [0.46, 4.76, 7.91], [7.02, 7.19, 2.49], [8.26, 4.71, 10.36], [7.25, 9.83, 4.42], [6.25, 6.99, 10.29], [7.99, 5.5, 7.32], [0.64, 4.25, 4.85], [9.82, 7.59, 4.15], [2.03, 6.96, 5.71], [5.36, 0.36, 6.65], [6.13, 3.28, 4.81]], "N": [[3.93, 7.67, 6.26], [7.59, 3.71, 8.4], [2.51, 10.49, 4.85], [6.08, 4.76, 10.83], [1.83, 2.9, 8.26], [1.9, 5.05, 6.38], [10.17, 9.63, 10.98], [5.23, 10.83, 4.6], [4.2, 6.91, 9.75], [10.07, 1.44, 8.49], [8.33, 0.32, 3.29], [4.02, 10.48, 7.88], [1.85, 5.14, 10.08], [8.48, 8.67, 2.82], [10.25, 4.23, 9.83], [7.26, 10.58, 6.46], [2.85, 9.05, 9.69], [6.29, 8.82, 9.12], [8.02, 6.43, 9.18], [6.04, 5.39, 3.26], [4.74, 2.19, 5.99], [10.24, 3.27, 3.52], [0.99, 2.86, 0.27], [4.73, 2.7, 3.05], [1.92, 4.03, 3.24], [0.5, 6.19, 4.12], [4.44, 4.15, 8.56], [6.0, 8.13, 4.12], [9.96, 5.89, 6.87], [5.74, 7.88, 1.02], [1.16, 10.78, 8.15], [9.67, 8.58, 8.37]], "O": [[10.71, 3.33, 6.56], [6.05, 2.02, 0.72], [8.82, 6.05, 3.31], [1.19, 7.04, 7.92], [10.92, 6.81, 10.43], [0.37, 8.34, 5.78], [4.28, 4.66, 5.03], [2.25, 7.45, 0.93], [9.94, 1.36, 1.19], [0.05, 0.55, 3.26], [1.99, 2.26, 5.48], [11.0, 5.11, 1.41], [3.82, 2.89, 10.82], [7.81, 2.26, 5.88], [8.68, 8.54, 5.55], [8.33, 4.01, 1.37], [8.17, 2.34, 10.45], [4.86, 10.65, 0.17], [8.26, 10.71, 8.86], [3.73, 5.1, 1.65], [2.99, 7.13, 3.83], [7.71, 10.75, 0.7], [10.42, 0.55, 5.78], [6.72, 7.18, 6.85], [6.79, 4.89, 5.79], [0.02, 8.99, 3.2], [2.58, 1.29, 2.42], [6.19, 1.21, 8.67], [8.1, 6.63, 0.62], [2.69, 0.74, 10.17], [3.62, 9.69, 2.33], [7.36, 2.74, 3.24]], "Si": [[0.52, 4.53, 10.95], [2.65, 10.59, 8.95]], "Zr": [[3.4, 3.62, 6.9], [3.94, 8.75, 0.64], [4.13, 1.3, 1.08], [1.79, 6.12, 2.49], [0.78, 2.28, 2.3], [4.03, 9.14, 4.19], [9.24, 1.7, 4.49]]}}, "density": {"method": "The volume that VASP's r²SCAN+rVV10 gave after the learned potential's quench.", "known_error": "It was 4% from the measured density (root mean square) in 45 oxide glasses and dense films.", "g_per_cm3": 8.41}, "thermal_conductivity": {"method": "Calculated by the harmonic theory of Allen and Feldman, in r²SCAN+rVV10 without spin, by our plane-wave PAW DFT code. That relaxed the cell's atoms again at its volume, to 0.003 eV/Å, and found its force constants by perturbation theory, at 500 eV and Γ. They were interpolated to 4×4×4 wavevectors, with the long-ranged forces of the Born charges. A mode's diffusivity sums its couplings to the others by the heat flux, and we gave that sum's delta function a Gaussian's standard deviation of 1.1 meV, which is four spacings of the lower half of the modes. The modes have Bose–Einstein statistics, and the structure is frozen at every temperature. Anharmonicity, the long free paths of sound waves, any electrons' heat and a film's interfaces are left out.", "known_error": "It usually reads low, and it failed its check on films. For about 55 bulk oxide glasses at room temperature, it gave a median 0.8 of the measured value, and 0.65 to 1.1 for eight in ten. About a quarter of those were measured as diffusivities, which we multiplied by our own heat capacities. For 19 oxide and nitride films the median was 0.8 too, but that range was 0.5 to 1.6, and it predicted the changes between one laboratory's films no better than assuming none. In–Zn and In–Ga–Zn oxides read 0.45 to 0.75, and no oxide of Hf or Zr could be checked. Other temperatures are nearly unchecked, and the cold values can be much lower still, as Si₃N₄'s was at 100 K.", "at_300_k_w_per_m_k": 0.793, "along_x_y_and_z_at_300_k_w_per_m_k": [0.782, 0.83, 0.768], "by_temperature_w_per_m_k": {"100 K": 0.393, "150 K": 0.535, "200 K": 0.647, "250 K": 0.732, "300 K": 0.793, "400 K": 0.872, "500 K": 0.917, "600 K": 0.944}}, "dielectric_response": {"method": "Perturbation theory in r²SCAN+rVV10 by our DFT code, on a shifted 2×2×2 mesh, with the ions' part from the harmonic modes at Γ. One soft mode can dominate that part in a cell.", "known_error": "These weren't themselves checked against measurements. In 356 oxide cells both constants were a median 2% above those of a method in VASP, whose static constant erred by about 25% against measured oxides. That one was 1.6 to 1.8 times too high for five of nine films with much La or Zr, and only 0.4 to 0.6 of the four highest measured constants, those of Nb₂O₅, SrTa₂O₆, LaLuO₃ and a bismuth borate.", "electronic_dielectric_constant": 5.74, "static_dielectric_constant": 21.8, "mean_born_charges_e": {"Al": 2.93, "Hf": 4.72, "N": -3.2, "O": -2.64, "Si": 3.59, "Zr": 5.08}}, "run_times": ["r²SCAN+rVV10 relaxation, perturbation theory with a field and Allen–Feldman sums in our DFT code (105 atoms): 868 s on 16 vCPUs (AMD EPYC)."]}